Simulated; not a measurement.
{"formula": "K3Y3SnS8", "space_group": "R-3m", "property": "spin–orbit splittings at the band edges", "method": {"name": "r²SCAN with spin–orbit coupling", "program": "dft", "known_error": "In our tests on 11 semiconductors with no atom heavier than tellurium, r²SCAN's split-off energies were typically 5% under the measured ones (in Carrier and Wei, arXiv:cond-mat/0403409), while its gaps are usually too narrow, and its spin splittings have had only one test against measurement (Sakano et al., arXiv:1205.3005)."}, "notes": ["The bands, and so the gap, were made self-consistent with spin–orbit coupling, with no atom moved.", "The crystal has an inversion, which with time reversal keeps every level twofold, so no band's spins are split."], "caution": "The crystal's structure or ground state is in some doubt; see the notes after the results.", "values": {"r²SCAN_gap_without_the_coupling_eV": 1.12, "r²SCAN_gap_with_the_coupling_eV": 1.09, "valence_top_at": "Γ", "conduction_bottom_at": "Γ", "valence_spin_splitting_meV": 0, "valence_spin_splitting_coefficient_α_eV_Å": 0, "conduction_spin_splitting_meV": 0, "conduction_spin_splitting_coefficient_α_eV_Å": 0}, "structure": {"cell": {"a": 7.899, "c": 22.209}, "sites": [["K", "9d", 0.5, 0, 0.5], ["Y", "9e", 0.5, 0, 0], ["Sn", "3a", 0, 0, 0], ["S", "6c", 0, 0, 0.2659], ["S", "18h", 0.1582, 0.8418, 0.0656]], "relaxed_in": "r²SCAN+rVV10", "starting_structure": "a calculated one from the Alexandria database"}, "ground_state": {"method": "r²SCAN+rVV10", "program": "dft", "energy_above_hull_meV_per_atom": 25, "magnetic_order": "none"}, "notes_on_the_results": {"notes": ["Without the coupling, neither edge is a threefold level that lies clear of the other bands, so no split-off energy is given.", "The remaining notes are on the crystal's structure and ground state.", "At its size, the gap in r²SCAN+rVV10 is typically 20 to 40% too narrow, by our tests, and can be under half the real one."]}, "run_times": {"this_property": ["r²SCAN single point, 2 runs (15 atoms): 9 s (25 k-points) and 19 s (100 k-points) on 4 vCPUs (Intel Xeon).", "r²SCAN single point with band energies (15 atoms, 25 k-points, bands at 38 k-points): 12 s on 16 vCPUs (Intel Xeon).", "r²SCAN single point with band energies (15 atoms, 25 k-points, bands at 3 k-points): 12 s on 4 vCPUs (Intel Xeon).", "r²SCAN+SOC single point with band energies (15 atoms, 25 k-points, with a search for the band edges over many further k-points): 20 s on 16 vCPUs (Intel Xeon).", "Together these used 11 vCPU-minutes."]}}